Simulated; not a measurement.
{"formula": "Cu2HfTe2S", "space_group": "C2/m", "property": "large polarons", "method": {"name": "r²SCAN, by Fröhlich's model and Feynman's solution of it, from the band masses, the Born charges and the vibrations at Γ", "program": "dft", "known_error": "In our tests on six simple semiconductors and halides, the electrons' coupling lay within 20% of the value that follows from measurements in five (listed by Devreese, arXiv:cond-mat/0004497) and was half of it in CuCl (whose measured phonon we took from memory), and holes, edges of d or f bands and compounds of Pb, Bi or Po weren't tested."}, "notes": ["Spin–orbit coupling is left out. Where an edge is made of the levels of Hf or Te, other than s levels, it can change that carrier's mass severalfold, and the other values change with the mass.", "Masses are in electron masses, at the polar phonons' energy from each band edge, and α is the Fröhlich coupling. The model leaves out short-range forces, which can trap a carrier whatever its α.", "Here k is in the reciprocal vectors of the cell that is given.", "The remaining notes are on the crystal's structure and ground state.", "r²SCAN puts Cu's and Ag's filled d levels too high, so such a compound's gap is typically 0.6 to 1.1 eV too narrow, and can close."], "caution": "Some of these results are doubtful; see the notes after them.", "structure": {"cell": {"a": 19.547, "b": 3.986, "c": 7.227, "beta": 98.42}, "sites": [["Cu", "4i", 0.0415, 0, 0.1614], ["Cu", "4i", 0.2872, 0, 0.5772], ["Hf", "4i", 0.3608, 0, 0.9498], ["Te", "4i", 0.2505, 0, 0.2161], ["Te", "4i", 0.4209, 0, 0.625], ["S", "4i", 0.083, 0, 0.8789]], "relaxed_in": "r²SCAN", "starting_structure": "a calculated one from the Open Quantum Materials Database"}, "values": {"electron_frohlich_coupling": 0.501, "electron_polaron_binding_meV": 11, "electron_polaron_mass_m_e": 1.1, "hole_frohlich_coupling": 0.309, "hole_polaron_binding_meV": 6.6, "hole_polaron_mass_m_e": 0.36, "mean_longitudinal_polar_phonon_meV": 21}, "ground_state": {"method": "r²SCAN", "program": "dft", "energy_above_hull_meV_per_atom": 26, "magnetic_order": "none"}, "notes_on_the_results": {"notes": ["ε∞ is 11.00 and ε₀ is 14.0, and 1/ε∞ − 1/ε₀, as a mean over directions, is 0.0183. The longitudinal polar modes that screen most lie between 10 and 37 meV. One mean stands for them only roughly.", "Electrons, at the zone-boundary point k = (0, 0, 0.5): the conductivity mass is 0.99, and α uses ⟨√m⟩² = 1.3. Summed over the polar modes, α is 0.50, and with a mean phonon of 21 meV the length √(ħ/2mω) is 11.9 Å. The polaron is bound by 10.8 meV, and its mass is 1.1. With the band's anisotropy, the coupling is taken to add to the polaron's mass as α = 0.72 would in a round band. By direction and band, the masses run from about 0.46 to 4.5 or more, so one mass stands for them only roughly.", "Holes, at Γ: the conductivity mass is 0.33, and α uses ⟨√m⟩² = 0.49. Summed over the polar modes, α is 0.31, and with a mean phonon of 21 meV the length √(ħ/2mω) is 19.0 Å. The polaron is bound by 6.6 meV, and its mass is 0.36. With the band's anisotropy, the coupling is taken to add to the polaron's mass as α = 0.51 would in a round band. By direction and band, the masses run from about 0.13 to 1.7 or more, so one mass stands for them only roughly.", "With so narrow a calculated gap, ε∞ and a light band's mass can be far off, and the polarons' values with them."]}, "run_times": {"this_property": ["r²SCAN DFPT Γ-point phonons, permittivity and Born charges with their ground state (12 atoms, 144 k-points, 1,024-point k-mesh for the density and further k-points of its own for the field's response): 2.1 min on 32 vCPUs (Intel Xeon).", "r²SCAN single point with band energies, 2 runs (12 atoms, 96 k-points, bands at 105 k-points): 13 to 17 s each on 16 vCPUs (Intel Xeon).", "r²SCAN single point with band energies (12 atoms, 96 k-points, bands at 8 k-points): 30 s on 4 vCPUs (Intel Xeon).", "Together these used 77 vCPU-minutes."]}}